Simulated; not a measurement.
{"formula": "Rb3ScCl6", "space_group": "Fm-3m", "property": "effective masses", "method": {"name": "r²SCAN+rVV10 without spin–orbit coupling or phonons, as the bare bands' conductivity masses, averaged over each edge's carriers at 300 K", "program": "The DFT code and BoltzTraP2 26.3.1"}, "notes": ["The distance to the next band is the least at one k-point, among the states within 0.1 eV of the edge.", "Spin–orbit coupling splits a degenerate valence top, and in our tests on nine cubic crystals made the holes' density-of-states mass 1.8 times lighter.", "The remaining notes are on the crystal's structure and ground state.", "A real form can lie above another if it is made at high pressure or temperature. DFT can also misrank two forms, as r²SCAN puts rutile above anatase, and hcp Co above bcc.", "The gap of a halide in r²SCAN+rVV10 is typically 25 to 35% too narrow, by our tests."], "caution": "Some of these results are doubtful; see the notes after them.", "structure": {"cell": {"a": 10.97}, "sites": [["Rb", "4a", 0, 0, 0], ["Rb", "8c", 0.25, 0.25, 0.25], ["Sc", "4b", 0.5, 0.5, 0.5], ["Cl", "24e", 0.2748, 0, 0]], "relaxed_in": "r²SCAN+rVV10", "starting_structure": "a measured one from the Crystallography Open Database"}, "values": {"electron_mass_mₑ": 3.3, "electron_density_of_states_mass_mₑ": 11, "effective_density_of_conduction_states_at_300_K_per_cm3": 8.8e+20, "conduction_bottom_at": "X", "distance_to_the_next_conduction_band_eV": 0.0, "hole_mass_mₑ": 3.4, "hole_density_of_states_mass_mₑ": 12, "effective_density_of_valence_states_at_300_K_per_cm3": 9.9e+20, "valence_top_at": "Γ", "distance_to_the_next_valence_band_eV": 0.0}, "ground_state": {"method": "r²SCAN+rVV10", "program": "dft", "energy_above_hull_meV_per_atom": 77, "magnetic_order": "none"}, "notes_on_the_results": {"notes": ["The valence band comes within 0.02 eV of its top at X too.", "Three bands meet at the valence top.", "The remaining notes are on the crystal's structure and ground state.", "Its volume ends 8% larger than in the measured structure from which it began, which is beyond the usual error.", "The crystal lies 77 meV per atom above another structure of this formula, one built by analogy with a form of K₃ScCl₆, in space group P2_1/c."], "on_the_method": {"known_error": "We have no test on bands as narrow as its electrons' and holes', whose masses depend strongly on the functional, and whose real carriers often hop as small polarons."}}, "run_times": {"this_property": ["r²SCAN+rVV10 single point with band energies, 3 runs (10 atoms, 3×3×3 k-mesh): from 5 s (bands at 1 k-point) to 11 s (bands at 16 k-points) on 4 vCPUs (AMD EPYC), summing to 22 s.", "r²SCAN+rVV10 single point with band energies, 4 runs (10 atoms, 3×3×3 k-mesh): from 6 s (bands at 65 k-points) to 13 s (bands at 320 k-points) on 16 vCPUs (AMD EPYC), summing to 38 s.", "BoltzTraP2, band interpolation and Boltzmann transport (10 atoms, 9 bands, 140 irreducible k-points): 12 s on 4 vCPUs (Intel Xeon).", "Together these used 12 vCPU-minutes."]}}